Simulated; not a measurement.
{"formula": "Nb12Ga3Sn", "space_group": "Pmmm", "property": "orbital make-up of the electronic states", "method": {"name": "r²SCAN, with Löwdin's projections of the states", "program": "our DFT code", "known_error": "In our tests on 61 crystals, our DFT code and VASP agreed within 0.05 eV on a centre and 1 point on a share nine times in ten, but another choice of orbitals often changes a share by 10 to 60% of itself, and typically moves a centre by 0.1 eV, or by 0.3 for an early metal's d and 0.7 for a metal's p."}, "notes": ["Our DFT code projects the states on free atoms' orbitals, made orthogonal by Löwdin's method, and our own script averages over energy, so counts and shares are approximate.", "A shell's centre is the mean energy of the middle 80% of its filled states, over all its element's atoms, and its marks are the means around their 10% and 90% points. Its count includes its share of the bonds, so a formally empty shell has one too.", "Energies are from the Fermi level, and states are counted down to −17 eV. A shell may have gaps between its marks, so its centre is a mean and needn't be a level. Weight in a distant band can pull a mark far out, and the centre too.", "Densities of states are of both spins, and are converged to about 5%, except beside narrow peaks and in dips. Those at the Fermi level are averaged over about 0.1 eV, so beside a steep edge they take in its tail.", "The rest of the states lies in shells that aren't named, such as most elements' outer s, or in no orbital, as between the atoms. Most metals' empty p shells aren't projected on, so their neighbours' counts and shares take in part of that weight.", "These states are calculated without spin–orbit coupling, which would split Sn 5p."], "structure": {"cell": {"a": 5.193, "b": 5.208, "c": 10.395}, "sites": [["Nb", "2i", 0.2591, 0, 0], ["Nb", "2j", 0.2397, 0, 0.5], ["Nb", "2r", 0, 0.5, 0.1219], ["Nb", "2r", 0, 0.5, 0.3687], ["Nb", "4v", 0.5, 0.2478, 0.2424], ["Ga", "1f", 0.5, 0.5, 0], ["Ga", "2q", 0, 0, 0.2511], ["Sn", "1h", 0.5, 0.5, 0.5]], "relaxed_in": "r²SCAN", "starting_structure": "a calculated one from the Alexandria database"}, "values": {"filled_shells": {"Nb 4d": {"electrons_per_atom": 4.3, "centre_eV": -1.87, "lower_mark_eV": -4.1, "upper_mark_eV": -0.3}, "Ga 4s": {"electrons_per_atom": 1.0, "centre_eV": -7.04, "lower_mark_eV": -7.7, "upper_mark_eV": -4.1}, "Ga 4p": {"electrons_per_atom": 2.3, "centre_eV": -2.65, "lower_mark_eV": -4.3, "upper_mark_eV": -0.8}, "Sn 5s": {"electrons_per_atom": 1.2, "centre_eV": -8.46, "lower_mark_eV": -9.0, "upper_mark_eV": -5.3}, "Sn 5p": {"electrons_per_atom": 2.8, "centre_eV": -3.29, "lower_mark_eV": -4.6, "upper_mark_eV": -1.1}}, "states_at_the_fermi_level_per_eV_per_atom": 1.34, "mean_states_per_eV_per_atom_in_ranges_from_the_fermi_level": {"−1.5 to 0 eV": 0.93, "−0.3 to 0 eV": 1.15, "0 to 0.3 eV": 1.31, "0 to 1.5 eV": 0.58}, "shares_at_the_fermi_level_percent": {"Nb 4d": 84, "Ga 4p": 6, "Sn 5p": 2, "Ga 4s": 1, "the rest": 8}, "states_at_the_fermi_level_per_eV_per_atom_of_its_element": {"Nb 4d": 1.5, "Ga 4s": 0.044, "Ga 4p": 0.42, "Sn 5s": 0.028, "Sn 5p": 0.41}}, "ground_state": {"method": "r²SCAN", "program": "our DFT code", "energy_above_hull_meV_per_atom": 40, "magnetic_order": "none"}, "notes_on_the_results": {"notes": ["Within 1.5 eV of the Fermi level the density of states, per eV and atom and averaged over about 0.1 eV, is highest (1.48) at −0.50 eV. It stays above half of that from −0.72 to +0.33 eV. Within 1.5 eV of the Fermi level it is lowest (0.26) at +0.60 eV."]}, "run_times": {"this_property": ["Our DFT code, r²SCAN single point with density of states (16 atoms, 196 k-points, 1,183-point k-mesh for the density of states): 61 s on 16 vCPUs (Intel Xeon)."]}}